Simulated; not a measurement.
{"formula": "AcRuOsSi2", "space_group": "I-4m2", "property": "Mössbauer parameters", "of": {"nucleus": "99Ru"}, "method": {"name": "r²SCAN", "program": "dft", "known_error": "In our tests its isomer shifts missed 11 measured ones by 0.06 mm/s on average, of a range of 1.9."}, "notes": ["The parameters are for atoms at rest. Velocities are for the γ ray of 89.4 keV. The coupling is eQVzz, for the excited level's tabulated quadrupole moment Q of +231 mb (Stone, IAEA, INDC(NDS)-0833, 2021).", "The isomer shift is against Ru metal, from the density at the nucleus by a straight line that is fitted to the measured shifts of 11 sites. Four of those are complex ions, which we calculated in salts of our own choice. We haven't compared this nucleus's calculated couplings with measured ones.", "Spin–orbit coupling is left out, which can move the gradients at and beside Os. In our tests it moved some heavy elements' by next to nothing, and Bi's in Bi₂Se₃ by over half."], "structure": {"cell": {"a": 4.267, "c": 10.445}, "sites": [["Ac", "2a", 0, 0, 0], ["Ru", "2c", 0, 0.5, 0.25], ["Os", "2d", 0, 0.5, 0.75], ["Si", "4e", 0, 0, 0.3519]], "relaxed_in": "r²SCAN", "starting_structure": "a calculated one from the Alexandria database"}, "values": {"sites": {"Ru": {"isomer_shift_mm_per_s": -0.35, "quadrupole_coupling_mm_per_s": 0.44, "Vzz_1e21_V_per_m2": 5.7, "asymmetry": 0, "Vzz_axis": "along c"}}}, "ground_state": {"method": "r²SCAN", "program": "dft", "energy_above_hull_meV_per_atom": 0, "magnetic_order": "none"}, "notes_on_the_results": {"notes": ["By Löwdin's projections, Ru's d orbitals hold 7.52 electrons, and dxy + dx²−y² − (dxz + dyz)/2 − dz² is −0.25, with z along the axis of Vzz. These counts move charge from anions to cations, so they compare only between sites with like neighbours, and to about 0.03 electron. A positive imbalance makes Vzz more positive, but uneven p orbitals, which aren't counted, often outweigh it."]}, "run_times": {"this_property": ["r²SCAN single point with electric field gradients, 2 runs (5 atoms): 15 s (1,944 k-points) and 30 s (4,096 k-points) on 4 vCPUs (AMD EPYC).", "r²SCAN single point (5 atoms, 972 k-points): 12 s on 4 vCPUs (AMD EPYC).", "Together these used 3.8 vCPU-minutes."]}}